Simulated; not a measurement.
{"formula": "CaCu5", "space_group": "P6/mmm", "property": "surface energy and work function", "of": {"face": "(1 0 -1 1)", "terminations": ["half a plane of Cu, with Cu at 0.49 Å and Cu at 0.98 Å beneath it as cut", "half a plane of Cu, with CaCu2 at 0.98 Å beneath it as cut"]}, "method": {"name": "r²SCAN on a slab", "program": "dft", "known_error": "In our r²SCAN tests, work functions were 0.2 eV too low on average and up to 0.7 (37 faces of 16 crystals), and five elements' mean surface energies within 21% of measurement; compounds' are untested."}, "notes": ["The surface stress is rough: in our test on one face of a metal, it went from 0.8 to 1.9 N/m with the mesh and the thickness.", "The cut leaves half of one plane on each side, and a face that ends in a whole plane can have very different values.", "The cut breaks 31.7 Cu–Cu (2.47 to 2.92 Å) and 28.4 Ca–Cu (2.92 to 3.22 Å) bonds per nm², for the two new faces together.", "The slab's two sides differ, so its energy and stress are their means, and any pair of numbers is in the order of the terminations.", "The slab is bare and stoichiometric. A learned potential (PET-OMat) chose its cut and starting positions, from which r²SCAN relaxed it, with its middle held. A reconstruction may have been missed, and no other thickness was tried."], "structure": {"cell": {"a": 5.06, "c": 3.989}, "sites": [["Ca", "1a", 0, 0, 0], ["Cu", "2c", "1/3", "2/3", 0], ["Cu", "3g", 0.5, 0, 0.5]], "relaxed_in": "r²SCAN", "starting_structure": "a calculated one from the Materials Project", "slab": {"atoms": 60, "thickness_A": 14.7, "surface_cell": {"a": 6.44, "b": 9.63, "gamma": 75.1}}}, "values": {"mean_surface_energy_J_per_m2": 1.42, "work_function_eV": [4.2, 3.48], "mean_tensile_surface_stress_averaged_over_directions_N_per_m": 1.1, "outer_atoms_move_out_from_slab_middle_A": [{"Cu": -0.18}, {"Cu": -0.2}]}, "ground_state": {"method": "r²SCAN", "program": "dft", "energy_above_hull_meV_per_atom": 0, "magnetic_order": "none"}, "notes_on_the_results": {"notes": ["Another cut of this face gives 1.42 J/m², as the mean of its two sides.", "Another cut of this face gives 1.46 J/m²."]}, "run_times": {"this_property": ["The learned potential PET-OMat, first guess at the structure, which DFT may not use (6 atoms): 9 s on 4 vCPUs (Intel Xeon).", "The learned potential PET-OMat, screening and relaxations of candidate slabs, 3 runs (at most 112 atoms): from 47 s (1 face) to 3.7 min (12 faces) on 16 vCPUs (AMD EPYC), summing to 5.5 min.", "r²SCAN relaxation in a fixed cell, 5 runs (cell with vacuum, 4 steps): from 20 s (24 atoms, 64 k-points) to 4.2 min (60 atoms, 24 k-points) on 16 vCPUs (AMD EPYC), summing to 8.8 min.", "r²SCAN single point, 6 runs: from 17 s (24 atoms, 121 k-points, cell with vacuum) to 4.8 min (60 atoms, 54 k-points, cell with vacuum) on 16 vCPUs (AMD EPYC), summing to 11 min.", "r²SCAN single point, 3 runs (6 atoms): from 14 s (2,057 k-points) to 46 s (2,310 k-points) on 4 vCPUs (AMD EPYC), summing to 91 s.", "Together these used 6.8 vCPU-hours.", "These runs were for 5 cuts of its faces together."]}}